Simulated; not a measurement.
{"formula": "Ag2Al2SeS3", "space_group": "C2", "property": "point defect", "of": {"defect": "Se vacancy"}, "method": {"name": "HSE06 supercell at one k-point, with the atoms held where r²SCAN left them after a search in PBEsol, and corrected for its size", "program": "VASP 6.6.1, with our DFT code for the band gap and the permittivities, and pydefect 0.10.1 for the correction", "known_error": "Seven anion vacancies' levels were 0.5 eV from measured ones on average."}, "notes": ["Charges from +2 to −4 were calculated, in a supercell of 48 atoms whose images lie 10.5 Å apart. There, at one mean-value k-point, away from Γ, VASP relaxed 20 defect structures with PBEsol, and then, with r²SCAN, the best at each charge that the defect held. A relaxation stops, often at its first step in the second functional, once it is predicted to gain under 4 meV more in the first or 8 meV in the second, and that gain is counted. One that runs out of steps may have up to 50 meV left. The size correction (after Kumagai and Oba) uses a static permittivity of 7.7 to 8.0 by axis.", "Only the nearest neighbours are listed, so longer bonds may be left out.", "The remaining notes are on the crystal's structure and ground state.", "r²SCAN puts Cu's and Ag's filled d levels too high, so such a compound's gap is typically 0.6 to 1.1 eV too narrow, and can close."], "caution": "Some of these results are doubtful; see the notes after them.", "values": {"host_band_gap_eV": 2.91, "stable_charges": [2, 0, -1, -2], "transition_levels": [{"charges": "+2/0", "above_valence_band_eV": 1.13, "below_conduction_band_eV": 1.78}, {"charges": "0/-1", "above_valence_band_eV": 2.32, "below_conduction_band_eV": 0.6}, {"charges": "-1/-2", "above_valence_band_eV": 2.91, "below_conduction_band_eV": 0.0}]}, "structure": {"cell": {"a": 11.923, "b": 5.751, "c": 5.847, "beta": 118.53}, "sites": [["Ag", "4c", 0.1339, 0, 0.871], ["Al", "4c", 0.127, 0.5177, 0.3822], ["Se", "2a", 0, 0.2957, 0], ["S", "2b", 0, 0.7198, 0.5], ["S", "4c", 0.2508, 0.267, 0.7026]], "relaxed_in": "r²SCAN", "starting_structure": "a calculated one from the Open Quantum Materials Database"}, "ground_state": {"method": "r²SCAN", "program": "our DFT code", "energy_above_hull_meV_per_atom": 3, "magnetic_order": "none"}, "notes_on_the_results": {"notes": ["VASP then ran HSE06 on five of the defect's structures and on the perfect cell, with the atoms held. Those are the states that were stable in r²SCAN or might become so, and the hybrid hasn't tested any other charge. The valence-band top is the perfect cell's highest level, moved by r²SCAN's step from its k-point to the true top, and the gap of 2.9 eV is HSE06's by our DFT code.", "As the Fermi level rises through the gap, the defect's charge goes from +2 to 0, then −1, then −2. (+2/0) lies 1.13 eV above the valence-band top and 1.78 eV below the conduction-band bottom. It takes more than one electron at once (negative U), and there the charge +1 lies 0.95 eV higher. (0/−1) lies 2.32 eV above the valence-band top and 0.60 eV below the conduction-band bottom. (−1/−2) lies 2.91 eV above the valence-band top and 0.00 eV below the conduction-band bottom.", "Counting from the valence-band top, the study from r²SCAN's energies, in the same gap, has (+2/0) at 0.99 eV; (0/−1) at 2.32 eV.", "At a charge of +2, its 2 nearest Al (at first 2.38 Å away) move about 0.85 Å outwards, and its 2 nearest Ag (at first 2.68 Å away) move about 0.55 Å outwards. At a charge of 0, one Ag atom nearby moves 1.5 Å towards the site, and then has 2 S at 2.64 to 3.10 Å, 2 Ag at 2.67 to 3.14 Å and 2 Al at 2.80 to 2.84 Å, while one other Ag atom moves 1.5 Å towards the site. At a charge of −1, with one unpaired electron and 57% of the atoms' spin on two Al and two Ag, one Ag atom nearby moves 1.6 Å towards the site, and then has 2 Al at 2.60 to 2.91 Å, 2 Ag at 2.70 to 3.06 Å and 2 S at 2.75 to 3.05 Å, while one other Ag atom moves 1.5 Å towards the site. At a charge of −2, one Ag atom nearby moves 1.6 Å towards the site, and then has 2 Al at 2.49 to 3.00 Å, 2 Ag at 2.75 to 2.97 Å and 2 S at 2.83 to 3.03 Å, while one other Ag atom moves 1.5 Å towards the site.", "That near the conduction-band bottom, and at so high a charge, (−1/−2) may not lie in the gap at all, given the error of the correction for the cell's size.", "HSE06 often makes so wide a gap too narrow, by a few tenths of an eV or, in the widest, by over 2 eV, so levels may lie further from one edge or both than is given, and one just inside the true gap may be missed."]}, "run_times": {"this_property": ["Our DFT code, r²SCAN single point (8 atoms, 60 k-points): 9 s on 4 vCPUs (AMD EPYC).", "Our DFT code, HSE06 single point with band energies (8 atoms, 60 k-points, bands at 3 k-points): 57 s on 16 vCPUs (AMD EPYC).", "Our DFT code, r²SCAN single point with band energies (8 atoms, 5×5×5 k-mesh, bands at 4 k-points): 13 s on 4 vCPUs (AMD EPYC).", "Our DFT code, r²SCAN DFPT Γ-point phonons, permittivity and Born charges with their ground state (8 atoms, 96 k-points, further k-points of its own for the field's response): 37 s on 16 vCPUs (AMD EPYC).", "pydefect, finite-size charge corrections, 27 runs: 2 to 4 s each on 4 vCPUs, summing to 61 s.", "Its runs, timed or not, include those on the perfect crystal, and the semilocal search for the defect's structures."]}}